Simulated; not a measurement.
{"formula": "TlHCO2", "space_group": "Pnna", "property": "point defect", "of": {"defect": "N on O's site"}, "method": {"name": "HSE06 supercell at one k-point, with the atoms held where r²SCAN left them after a search in PBEsol, and corrected for its size", "program": "VASP 6.6.1, with our DFT code for the band gap and the permittivities, and pydefect 0.10.1 for the correction"}, "notes": ["Only the nearest neighbours are listed, so longer bonds may be left out.", "In such a compound of Tl, HSE06's gap may be too wide as well as too narrow, and the levels' depths err with it.", "The remaining notes are on the crystal's structure and ground state.", "The gap in r²SCAN is typically 20 to 30% too narrow, by our tests.", "With spin–orbit coupling a gap in r²SCAN is usually too narrow, so it needn't be nearer the real one than the gap without."], "values": {"host_band_gap_eV": 4.41, "stable_charges": [1, 0, -1], "transition_levels": [{"charges": "+1/0", "above_valence_band_eV": 1.15, "below_conduction_band_eV": 3.26}, {"charges": "0/-1", "above_valence_band_eV": 1.89, "below_conduction_band_eV": 2.52}]}, "structure": {"cell": {"a": 6.759, "b": 7.926, "c": 5.814}, "sites": [["Tl", "4c", 0.25, 0, 0.2364], ["H", "4d", 0.6659, 0.25, 0.25], ["C", "4d", 0.8296, 0.25, 0.25], ["O", "8e", 0.0842, 0.6702, 0.592]], "relaxed_in": "r²SCAN", "starting_structure": "a calculated one from the Materials Project"}, "ground_state": {"method": "r²SCAN", "program": "our DFT code", "energy_above_hull_meV_per_atom": 106, "magnetic_order": "none"}, "notes_on_the_results": {"notes": ["Charges from +1 to −1 were calculated, in a supercell of 80 atoms whose images lie 11.6 Å apart. There, at one mean-value k-point, away from Γ, VASP relaxed ten defect structures with PBEsol, and then, with r²SCAN, the best at each charge that the defect held. A relaxation stops, often at its first step in the second functional, once it is predicted to gain under 4 meV more in the first or 8 meV in the second, and that gain is counted. One that runs out of steps may have up to 50 meV left. The size correction (after Kumagai and Oba) uses a static permittivity of 7 to 23 by axis. Of two sites it is on the one that is lowest at a charge of −1, by 0.01 eV in PBEsol. Its other charges were started only there, and on another site its levels may differ.", "VASP then ran HSE06 on three of the defect's structures and on the perfect cell, with the atoms held. Those are the states that were stable in r²SCAN or might become so, and the hybrid hasn't tested any other charge. The valence-band top is the perfect cell's highest level, moved by r²SCAN's step from its k-point to the true top, and the gap of 4.4 eV is HSE06's by our DFT code. These values leave out spin–orbit coupling, which narrows the ground state's gap by 0.26 eV.", "As the Fermi level rises through the gap, the defect's charge goes from +1 to 0, then −1. (+1/0) lies 1.15 eV above the valence-band top and 3.26 eV below the conduction-band bottom. (0/−1) lies 1.89 eV above the valence-band top and 2.52 eV below the conduction-band bottom.", "Counting from the valence-band top, the study from r²SCAN's energies, in the same gap, has (+1/0) at 0.99 eV; (0/−1) at 1.83 eV.", "At a charge of −1, it has 1 C at 1.28 Å, where O had 1 C at 1.26 Å. At a charge of 0, with one unpaired electron and 71% of the atoms' spin on one N, it has 1 C at 1.29 Å, where O had 1 C at 1.26 Å. At a charge of +1, it has 1 C at 1.31 Å, where O had 1 C at 1.26 Å, and lies 0.7 Å off the site, and one O atom has moved 0.8 Å towards the defect's site.", "The remaining notes are on the crystal's structure and ground state.", "The crystal's relaxation began in space group Pna2_1 with 20 atoms in the primitive cell, and ended within 0.03 Å of the higher symmetry of space group Pnna."], "on_the_method": {"known_error": "Only two deep acceptors' levels were checked, which were 0.06 and 0.13 eV deeper than measured."}}, "run_times": {"this_property": ["Our DFT code, r²SCAN single point, 2 runs (20 atoms): 9 s (36 k-points) and 17 s (120 k-points) on 4 vCPUs (AMD EPYC).", "Our DFT code, HSE06 single point (20 atoms, 24 k-points): 33 s on 16 vCPUs (AMD EPYC).", "Our DFT code, r²SCAN single point with band energies (20 atoms, 64 k-points, bands at 4 k-points): 13 s on 4 vCPUs (AMD EPYC).", "Our DFT code, r²SCAN DFPT Γ-point phonons, permittivity and Born charges with their ground state (20 atoms, 36 k-points, further k-points of its own for the field's response): 43 s on 16 vCPUs (AMD EPYC).", "pydefect, finite-size charge corrections, 11 runs: 2 to 3 s each on 4 vCPUs (AMD EPYC), summing to 32 s.", "Its runs, timed or not, include those on the perfect crystal, and the semilocal search for the defect's structures."]}}